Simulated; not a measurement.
{"formula": "TaMnSi", "space_group": "Pnma", "property": "orbital make-up of the electronic states", "method": {"name": "r²SCAN, with Löwdin's projections of the states", "program": "our DFT code", "known_error": "In our tests on 61 crystals, our DFT code and VASP agreed within 0.05 eV on a centre and 1 point on a share nine times in ten, but another choice of orbitals often changes a share by 10 to 60% of itself, and typically moves a centre by 0.1 eV, or by 0.3 for an early metal's d and 0.7 for a metal's p."}, "notes": ["Our DFT code projects the states on free atoms' orbitals, made orthogonal by Löwdin's method, and our own script averages over energy, so counts and shares are approximate.", "A shell's centre is the mean energy of the middle 80% of its filled states, over all its element's atoms, and its marks are the means around their 10% and 90% points. Its count includes its share of the bonds, so a formally empty shell has one too.", "Energies are from the Fermi level, and states are counted down to −12 eV, or −17 for Ta 5d and Si 3p. A shell may have gaps between its marks, so its centre is a mean and needn't be a level. Weight in a distant band can pull a mark far out, and the centre too.", "Densities of states are of both spins, and are converged to about 5%, except beside narrow peaks and in dips. Those at the Fermi level are averaged over about 0.1 eV, so beside a steep edge they take in its tail.", "The rest of the states lies in shells that aren't named, such as most elements' outer s, or in no orbital, as between the atoms. Most metals' empty p shells aren't projected on, so their neighbours' counts and shares take in part of that weight.", "These states are calculated without spin–orbit coupling, which would split Ta 5d.", "The remaining notes are on the crystal's structure and ground state.", "r²SCAN can give a metal moments that are too large, or that the real one lacks, and can choose the wrong order."], "values": {"filled_shells": {"Ta 5d": {"electrons_per_atom": 4.2, "centre_eV": -2.86, "lower_mark_eV": -6.7, "upper_mark_eV": -0.8}, "Mn 3d": {"electrons_per_atom": 5.9, "centre_eV": -2.3, "lower_mark_eV": -4.5, "upper_mark_eV": -0.8}, "Si 3p": {"electrons_per_atom": 3.1, "centre_eV": -4.11, "lower_mark_eV": -6.3, "upper_mark_eV": -1.8}}, "states_at_the_fermi_level_per_eV_per_atom": 0.25, "mean_states_per_eV_per_atom_in_ranges_from_the_fermi_level": {"−1.5 to 0 eV": 0.7, "−0.3 to 0 eV": 0.29, "0 to 0.3 eV": 0.28, "0 to 1.5 eV": 0.59}, "shares_at_the_fermi_level_percent": {"Mn 3d": 49, "Ta 5d": 39, "Si 3p": 6, "the rest": 6}, "states_at_the_fermi_level_per_eV_per_atom_of_its_element": {"Ta 5d": 0.29, "Mn 3d": 0.36, "Si 3p": 0.048}}, "structure": {"cell": {"a": 6.317, "b": 3.531, "c": 7.461}, "sites": [["Ta", "4c", 0.0353, 0.25, 0.1721], ["Mn", "4c", 0.1373, 0.25, 0.5617], ["Si", "4c", 0.264, 0.25, 0.8695]], "relaxed_in": "r²SCAN", "starting_structure": "a calculated one from the Open Quantum Materials Database"}, "ground_state": {"method": "r²SCAN", "program": "our DFT code", "energy_above_hull_meV_per_atom": 0, "magnetic_order": "ferromagnetic"}, "notes_on_the_results": {"notes": ["Within 1.5 eV of the Fermi level the density of states, per eV and atom and averaged over about 0.1 eV, is highest (1.07) at −0.95 eV. Within 1.5 eV of the Fermi level it is lowest (0.24) at +0.05 eV."]}, "run_times": {"this_property": ["Our DFT code, r²SCAN single point with density of states (12 atoms, 300 k-points, 1,881-point k-mesh for the density of states, spin-polarised): 53 s on 16 vCPUs (AMD EPYC)."]}}